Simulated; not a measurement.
{"formula": "Na2ZnSn2S6", "space_group": "Fdd2", "property": "the gap and the moments in a hybrid functional", "method": {"name": "a hybrid functional, starting from the crystal as relaxed in r²SCAN+rVV10", "program": "dft", "settings": {"hybrid": "PBE0"}, "run_in": "PBE0", "as_run": ["The DFT code calculated the crystal as relaxed in r²SCAN+rVV10, with no atom moved, in PBE0, which has 25% exact exchange at every range, with the rest of exchange and correlation from PBE."], "in_general": "Bands and any moments are made self-consistent in the hybrid from the ground state's magnetic order, with atoms held and without spin–orbit coupling. The less a crystal screens, the more exact exchange it needs. In our tests against 125 nonmagnetic solids' measured gaps, HSE06 was mostly nearer where PBE0 gave under 5 eV, which averaged 0.5 too wide. PBE0 was nearer above. Beyond 6.5 eV both fell short. The DFT code gives the levels and the moments, and our own scripts find the band edges among them."}, "notes": ["The DFT code calculated the crystal as relaxed in r²SCAN+rVV10, with no atom moved, in PBE0, which has 25% exact exchange at every range, with the rest of exchange and correlation from PBE."], "values": {"band_gap_by_PBE0_in_eV": 3.52}, "structure": {"cell": {"a": 13.008, "b": 23.448, "c": 7.241}, "sites": [["Na", "16b", 0.0785, 0.2005, 0], ["Zn", "8a", 0, 0, 0.2376], ["Sn", "16b", 0.1225, 0.1111, 0.5143], ["S", "16b", 0.0372, 0.4208, 0.5545], ["S", "16b", 0.0547, 0.3629, 0.0762], ["S", "16b", 0.1044, 0.2648, 0.6724]], "relaxed_in": "r²SCAN+rVV10", "starting_structure": "a measured one from the Crystallography Open Database"}, "notes_on_the_results": {"notes": ["Band gap (PBE0): 3.52 eV, direct, at Γ. r²SCAN+rVV10's own gap is 2.18 eV, and direct."]}, "run_times": {"this_calculation": ["PBE0 single point (22 atoms, 24 k-points): 41 s on 32 vCPUs (Intel Xeon)."]}}